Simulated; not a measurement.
{"formula": "MnGa2S4", "space_group": "Pm", "property": "relaxed structure and formation energy", "method": {"name": "r²SCAN", "program": "dft", "known_error": "On compounds other than oxides and halides in our tests, it missed measured formation enthalpies by 0.06 eV per atom and volumes by 1.6% on average. Its competing phases and elements may have used any of our builds. Put on one zero, their energies agreed within 0.13 meV per atom in nine of ten, but about one magnetic run in fifty ended in another state."}, "notes": ["A learned potential took the relaxation's first steps, and DFT finished it. No distortion of lower symmetry was looked for, except any that an order of spins or orbitals brings, so the crystal may be unstable against one.", "The hull is built from a list of measured and predicted phases of these elements, in the same method. Most of those were relaxed by a learned potential and then loosely by DFT, which in a few left the potential's cell as it was.", "In our tests the cohesive energies of 22 transition metals missed by 0.4 eV per atom on average, and a compound carries its elements' errors in proportion.", "A label such as Ga1 counts that element's sites, in the structure's order.", "The relaxed crystal is itself among the listed phases, one from the Materials Project.", "Its gap is called direct or indirect in the zone of the magnetic cell, which is twice as large as the crystal's primitive cell and folds its bands.", "r²SCAN can choose the wrong magnetic order, or give one to a crystal that really has none."], "caution": "Some of these results are doubtful; see the notes after them.", "values": {"formation_energy_eV_per_atom": -0.87, "energy_above_hull_meV_per_atom": 50, "cohesive_energy_eV_per_atom": 3.83, "band_gap_eV": 1.51, "gap_is_direct": true, "least_direct_gap_eV": 1.51, "density_g_per_cm3": 3.5, "volume_Å3_per_atom": 21.85, "magnetic_order": "antiferromagnetic", "kind_of_order_is_decided_in_this_method": true, "net_moment_μB_per_formula_unit": 0.0, "dimensions_of_bonding": 3, "is_polar": true, "nearest_neighbours_Å": {"Ga–S": 2.19, "Mn–S": 2.39}, "neighbours": {"Mn": "4 S (1 at 2.39, 1 at 2.41 and 2 at 2.42 Å) [MnS₄ tetrahedron, angles 99 to 113°]", "Ga1 and Ga2": "4 S at 2.19 to 2.40 Å [GaS₄ tetrahedron, angles 102 to 119°]", "S1 and S2": "2 Ga at 2.31 Å and 1 Mn at 2.39 to 2.41 Å", "S3": "2 Ga at 2.19 and 2.20 Å (105° apart)", "S4": "2 Ga at 2.38 and 2.40 Å and 2 Mn at 2.42 Å"}, "shortest_distances_of_other_pairs_Å": {"Ga–Ga": 3.49, "Mn–Mn": 3.67, "Mn–Ga": 3.72}, "lowest_mixture_of_other_formulas": [{"formula": "MnGa6S10", "space_group": "C2", "share_of_atoms": 0.809, "formation_energy_eV_per_atom": -0.852, "structure_is_by_analogy": true}, {"formula": "MnS", "space_group": "F-43m", "share_of_atoms": 0.191, "formation_energy_eV_per_atom": -1.12, "structure_is_from": "the Materials Project"}], "energy_above_that_mixture_meV_per_atom": 33}, "measured": ["Measured on MnGa2S4 (I-4): band gap 3.75 eV (single crystal, along c, spectroscopic ellipsometry).", "Measured on MnGa2S4 (I-4): band gap 3.47 eV (single crystal, in the basal plane, spectroscopic ellipsometry).", "Measured on MnGa2S4 (α, C2/c): density 3.6 g/cm³ (X-ray density).", "Measured on MnGa2S4 (C2/c): volume 20.77 Å³/atom (diffraction)."], "structure": {"cell": {"a": 6.178, "b": 3.668, "c": 6.749, "beta": 89.73}, "sites": [["Mn", "1a", 0, 0, 0], ["Ga", "1b", 0.0244, 0.5, 0.484], ["Ga", "1b", 0.4738, 0.5, 0.7949], ["S", "1a", 0.3898, 0, 0.9881], ["S", "1a", 0.8683, 0, 0.3342], ["S", "1b", 0.3813, 0.5, 0.4818], ["S", "1b", 0.8624, 0.5, 0.8045]], "relaxed_in": "r²SCAN", "before_relaxation": {"source": "a calculated one from the Materials Project", "space_group": "Pm", "cell": {"a": 6.237, "b": 3.71, "c": 6.778, "beta": 90.33}, "sites": [["Mn", "1a", 0, 0, 0], ["Ga", "1b", 0.0127, 0.5, 0.4838], ["Ga", "1b", 0.4654, 0.5, 0.8013], ["S", "1a", 0.3836, 0, 0.9962], ["S", "1a", 0.8592, 0, 0.3279], ["S", "1b", 0.3692, 0.5, 0.4868], ["S", "1b", 0.8541, 0.5, 0.8056]]}}, "notes_on_the_results": {"notes": ["Through its 4 S, Mn shares corners with 2 Mn (Mn–S–Mn 99°) and 8 Ga. Through its 4 S, each Ga shares corners with 4 Mn and 4 Ga (Ga–S–Ga 105 to 113°).", "The formation energy is relative to antiferromagnetic δ-Mn (lower in r²SCAN than its usual form), α-Ga and orthorhombic S₈.", "The crystal lies 50 meV per atom above another structure of this formula, one from the Materials Project in space group I-4. That structure has a formation energy of −0.919 eV per atom and 21.8 Å³ per atom, and is listed with 7 atoms in its primitive cell. On its own mesh of k-points, that structure's gap is 2.1 eV in r²SCAN (a full calculation may find another magnetic order, and a gap that differs by about 1 eV). The Materials Project or the COD lists a sample in that space group.", "The MnS in the mixture lies 45 meV per atom below its usual form, which is in space group Fm-3m (COD 9008675).", "Without a U, the gap in r²SCAN of a compound with moments on an open d shell can be several times too narrow."]}, "run_times": {"relaxation_and_ground_state": ["The learned potential PET-OMat, first guess at the structure, which DFT may not use (7 atoms): 11 s on 4 vCPUs (AMD EPYC).", "r²SCAN single point, 13 runs (spin-polarised): from 9 s (7 atoms, 48 k-points, light settings) to 46 s (7 atoms, 240 k-points) on 4 vCPUs (Intel Xeon), summing to 3.9 min.", "r²SCAN single point (14 atoms, 128 k-points, spin-polarised): 11 s on 16 vCPUs (AMD EPYC).", "r²SCAN relaxation (7 atoms, 60 k-points, spin-polarised, 6 steps): 39 s on 4 vCPUs (Intel Xeon).", "r²SCAN relaxation (14 atoms, 36 k-points, spin-polarised, 6 steps): 9 s on 16 vCPUs (AMD EPYC).", "r²SCAN single point with band energies, 2 runs (14 atoms, 128 k-points, spin-polarised): 11 s (bands at 11 k-points) and 17 s (bands at 88 k-points) on 16 vCPUs (AMD EPYC).", "Together these used 32 vCPU-minutes."]}}